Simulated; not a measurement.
{"formula": "GaF3", "space_group": "R-3c", "property": "relaxed structure and ground state", "method": {"name": "vdW-DF2", "program": "VASP 6.6.1", "in_general": "The crystal is relaxed with density functional theory in VASP, a plane-wave PAW code, using vdW-DF2, a nonlocal van der Waals functional, with spin. DFT starts from a learned potential's guess (PET-MAD or PET-OMat) where that lies near the starting structure, and from the starting structure too where the guess goes far. A few collinear magnetic orders are tried wherever a moment survives, and the relaxation keeps the starting symmetry unless such an order lowers it. All this is at 0 K, for perfectly ordered crystals, without zero-point energy, spin–orbit coupling or a Hubbard U. VASP gives the energies, forces and stresses, and our own optimiser moves the atoms and the cell, with the stress corrected for the finite cutoff."}, "structure": {"cell": {"a": 5.047, "c": 13.471}, "sites": [["Ga", "6b", 0, 0, 0], ["F", "18e", 0.3738, 0, 0.25]], "relaxed_in": "vdW-DF2", "starting_structure": "a measured one from the Crystallography Open Database", "before_relaxation": {"space_group": "R-3c", "cell": {"a": 5.012, "c": 12.99}, "sites": [["Ga", "6b", 0, 0, 0], ["F", "18e", 0.3924, 0, 0.25]]}}, "values": {"volume_Å3_per_atom": 12.38, "density_g_per_cm3": 4.25, "formation_energy_eV_per_atom": -2.718, "band_gap_eV": 4.36, "least_direct_gap_eV": 4.39, "magnetic_order": "none"}, "measured": ["Measured at an unlisted temperature: a = 5.012 Å and c = 12.990 Å (Zeitschrift für Kristallographie - New Crystal Structures 216, 18, 2001; COD 8100893). The relaxed volume is 5.2% larger. In the measured cell, the relaxed fractional coordinates put every atom within 0.10 Å of its measured place."], "notes_on_the_results": {"notes": ["Relaxed GaF₃: space group R-3c, 8 atoms in the primitive cell, 12.38 Å³ per atom, 4.25 g/cm³", "Neighbours: Ga has 6 F at 1.95 Å [GaF₆ octahedron]. F has 2 Ga at 1.95 Å (142° apart). The shortest Ga–Ga distance is 3.68 Å.", "Formation energy: −2.718 eV per atom, from α-Ga (space group Cmce) and F₂ molecules.", "Magnetism: no moments survive from a start with parallel spins.", "Band gap (vdW-DF2): 4.36 eV, indirect, from a point near k = (0.13, 0.13, 0) to Γ. The least direct gap is 4.39 eV, at Γ. Here k is in the reciprocal axes of the conventional cell."]}, "run_times": {"this_calculation": ["VASP, vdW-DF2 single point, 2 runs (8 atoms): 19 s (4×4×4 k-mesh, spin-polarised, light settings) and 52 s (6×6×6 k-mesh) on 16 vCPUs (AMD EPYC).", "The learned potential PET-OMat, finite-difference Hessian to precondition DFT's relaxation (8 atoms): 12 s on 4 vCPUs (AMD EPYC).", "VASP, vdW-DF2 relaxation (8 atoms, 4×4×4 k-mesh, 3 steps): 39 s on 16 vCPUs (AMD EPYC).", "VASP, vdW-DF2 single point with band energies (8 atoms, 108 k-points, bands at 77 k-points): 44 s on 16 vCPUs (AMD EPYC).", "Together these used 42 vCPU-minutes."]}}